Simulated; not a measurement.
{"material": "amorphous InGaZnO₄", "defect": "interstitial Zn", "method": "These results are calculated by density functional theory, in the hybrid HSE06 unless a key names another functional. The film is modelled by 6 periodic cells, with no surface, which were chosen from 8 for a low energy and a wide gap. First the learned potential PET-MAD-S 1.6 quenched them from the melt at about 60 K/ps, with springs to keep hot anions from pairing. r²SCAN then aged each by keeping whichever of over 100 local disturbances lowered it, and r²SCAN+rVV10 relaxed it to zero stress. Plain r²SCAN then relaxed its atoms once more. Each site is a random hollow of a cell. The film only relaxes about the defect, and isn't melted or annealed with it. The search can move the defect by a bond or more, and to another place at each charge. Our plane-wave PAW DFT code relaxed each charge at fixed volume and spin, first in r²SCAN (500 eV) from distorted starts and from the neighbouring charges' structures, and then in HSE06 (450 eV) from the best of those, at the k-point (¼, ¼, ¼), with Γ too for the band edges. Spin–orbit coupling and zero-point motion are left out. Charged cells have Kumagai and Oba's correction, and vertical levels that of Gake et al., both in our own code, with the film's dielectric constants from perturbation theory in r²SCAN, at Γ in one to three of its cells.", "known_error": "In our tests, mostly on vacancies, H and main-group guests in oxides and nitrides, a site's thermodynamic level in HSE06 moved by 0.05 eV in VASP at the same structures (root mean square), by 0.2 in a cell four times as large, and by 0.2 with 60% more starts, which moved a mean of six sites by 0.1. Most hardly moved, and a few by 1 eV or more. Those starts moved HSE06's vertical levels by 0.4 eV, and formation energies in both HSE06 and r²SCAN by 0.2, apart from two sites in Si₃N₄. Where we compared them, HSE06's gaps of such cells lay from about 1.5 eV under measured ones (SiO₂ and AlN) to about 1 over (Nb₂O₅), so whether a level near an edge is in a real film's gap isn't settled.", "check_against_measurements": "In HSE06, eleven vertical levels in amorphous oxides were 0.9 eV from measured absorption, photoemission and detrapping energies (root mean square), which misses our bar of 0.6, though an absorption also has the attraction that these leave out. The error in a change was 1.2 eV, against 2.1 for predicting none. HSE06's thermodynamic levels in two silicate glasses failed against redox potentials in melts: under 80% of pairs were in order, and changes were worse than predicting none. A melt compensates each charge and these cells don't, and the errors follow the defect's charge, by about 1 eV for each unit.", "definitions": "A level is the Fermi level at which two relaxed charges are equal in energy, whatever barrier lies between them. A vertical level keeps the atoms of its first charge, and has no attraction between electron and hole. Each method's edges are its own highest filled and lowest empty levels of the same cell with nothing added. They can be tail states, and they and the film's own traps can lie on the miscoordinated atoms that a fast quench leaves. U is the level at which a charge gains an electron less that at which it loses one. It is given only at sites where every carrier is on or beside the defect, so its mean needn't be the difference of the mean levels. A carrier counts as spread if under about half of it lies in a sphere of 15 atoms' volume. So small a cell can't hold a shallow, hydrogen-like state. A state with no unpaired electron is spin-restricted. Each method has its own state of each charge, which is the lowest that it found, except that one with a spread carrier has to be 0.7 eV lower to count, and one with a carrier trapped elsewhere 0.5 eV. Charges that weren't tried can be lower, as the film itself can trap further carriers. A bond is any contact within 0.45 Å of the covalent radii's sum that no third atom bridges at over 80°. Formation energies have the Fermi level at the method's own valence edge, and exchange atoms with hcp Zn. They leave out what the glass itself gained, where undoing the defect shows a gain. An atom's spin or share is that in its Voronoi cell.", "charges_tried": ["+2", "+1", "0"], "site": "1 of 6", "place_angstrom": [2.78, 10.84, 5.26], "the_host_cells_atoms_by_number_of_bonds_in_r2scan": {"Ga": {"4": 6, "5": 8, "6": 1}, "In": {"5": 6, "6": 9}, "O": {"2": 1, "3": 20, "4": 38, "5": 1}, "Zn": {"4": 11, "5": 3, "6": 1}}, "structure_before_relaxing_made_from_the_r2scan_host": {"lattice_angstrom": [[10.942, -0.154, -0.306], [-0.154, 10.827, 0.158], [-0.302, 0.157, 10.75]], "positions_angstrom": {"Ga1": [3.92, 10.62, 8.98], "Ga2": [4.67, 2.75, 1.48], "Ga3": [8.18, 0.43, 5.32], "Ga4": [5.01, 9.77, 6.33], "Ga5": [0.41, 10.18, 9.8], "Ga6": [4.98, 7.7, 8.51], "Ga7": [7.88, 6.59, 10.1], "Ga8": [2.89, 10.76, 1.01], "Ga9": [5.82, 5.01, 3.67], "Ga10": [0.45, 5.38, 10.34], "Ga11": [8.26, 3.6, 6.56], "Ga12": [8.92, 6.56, 2.73], "Ga13": [6.26, 7.88, 3.9], "Ga14": [7.44, 6.81, 6.64], "Ga15": [8.37, 9.06, 1.46], "In16": [-0.2, 1.94, 5.29], "In17": [5.55, 2.37, 5.08], "In18": [5.66, 10.84, 2.97], "In19": [5.35, 5.43, 0.11], "In20": [1.69, 7.91, 7.05], "In21": [1.86, 0.28, 6.72], "In22": [2.35, 1.67, 3.27], "In23": [3.07, 6.03, 2.58], "In24": [0.12, 4.09, 2.6], "In25": [2.75, 7.51, -0.29], "In26": [2.45, 4.02, 5.53], "In27": [0.57, 8.9, 2.4], "In28": [7.82, 9.44, 8.82], "In29": [8.68, 3.73, 10.2], "In30": [10.15, 1.23, 0.97], "O31": [9.84, 9.07, 9.24], "O32": [10.08, 5.34, 3.38], "O33": [4.79, 6.64, 4.02], "O34": [7.09, 9.92, 10.76], "O35": [3.82, 6.34, 9.24], "O36": [3.52, 3.52, 7.54], "O37": [9.29, 3.31, 8.1], "O38": [1.39, 9.42, 11.23], "O39": [9.79, 8.13, 3.26], "O40": [4.58, 4.26, 5.17], "O41": [9.6, 5.67, 9.81], "O42": [1.33, 4.12, 9.21], "O43": [6.87, 3.57, 4.03], "O44": [8.33, 0.29, 7.45], "O45": [0.33, 1.56, 7.42], "O46": [2.93, 1.9, 1.26], "O47": [1.66, 6.07, 0.93], "O48": [4.3, 7.04, 1.15], "O49": [4.81, 9.42, 4.46], "O50": [6.53, 3.07, 7.01], "O51": [3.78, 11.0, 7.17], "O52": [2.11, 4.25, 3.4], "O53": [8.77, 2.26, 5.42], "O54": [2.21, -0.34, 2.62], "O55": [9.93, 10.03, 1.48], "O56": [2.04, 1.89, 5.3], "O57": [8.43, 5.36, 6.09], "O58": [6.29, 0.52, 5.81], "O59": [7.02, 4.96, 10.36], "O60": [2.82, 0.84, 9.75], "O61": [5.72, 6.28, 7.21], "O62": [6.14, 7.41, 10.08], "O63": [4.22, 3.69, 10.53], "O64": [6.76, 8.94, 2.45], "O65": [2.45, 5.96, 6.43], "O66": [1.06, 6.87, 9.0], "O67": [7.18, 8.17, 5.47], "O68": [4.83, 4.52, 2.15], "O69": [5.95, 9.24, 7.88], "O70": [6.26, 1.79, 1.43], "O71": [7.18, 6.3, 3.23], "O72": [4.48, 1.68, 3.42], "O73": [1.47, 9.47, 5.53], "O74": [0.13, 1.08, 10.25], "O75": [8.47, 7.42, 11.72], "O76": [7.66, 0.65, 3.5], "O77": [-0.36, 7.47, 6.56], "O78": [9.75, 10.63, 5.23], "O79": [3.97, 8.96, 9.68], "O80": [1.44, 9.65, 8.36], "O81": [11.18, 1.84, 2.84], "O82": [5.44, 1.08, 9.13], "O83": [4.58, 10.18, 1.33], "O84": [0.31, 4.06, 5.92], "O85": [2.0, 7.68, 3.3], "O86": [8.15, 7.33, 8.29], "O87": [9.11, 3.06, 1.6], "O88": [3.84, 8.24, 6.88], "O89": [8.72, 1.49, -0.64], "O90": [0.32, 3.55, 0.58], "Zn91": [0.23, 3.51, 7.78], "Zn92": [1.79, 2.4, -0.31], "Zn93": [9.68, 1.3, 8.42], "Zn94": [5.19, 4.44, 7.19], "Zn95": [7.72, 2.47, 2.73], "Zn96": [6.65, 0.99, 10.67], "Zn97": [2.66, 5.19, 8.29], "Zn98": [6.65, 1.21, 7.69], "Zn99": [10.31, 8.85, 5.02], "Zn100": [5.57, 8.6, 0.63], "Zn101": [10.29, 5.62, 5.32], "Zn102": [4.0, 2.49, 9.1], "Zn103": [2.89, 9.17, 4.14], "Zn104": [4.2, 6.64, 5.83], "Zn105": [10.15, 7.34, 8.29], "Zn106": [2.78, 10.84, 5.26]}}, "gap_in_hse06_ev": 2.77, "gap_in_r2scan_ev": 1.57, "levels": [{"charges": "+2/+1", "above_valence_edge_in_hse06_ev": null, "below_conduction_edge_in_hse06_ev": null, "notes_on_hse06": ["Here there is no value, as a carrier is spread over the cell at charge +1."]}, {"charges": "+1/0", "above_valence_edge_in_hse06_ev": null, "below_conduction_edge_in_hse06_ev": null, "notes_on_hse06": ["Here there is no value, as a carrier is spread over the cell at charge +1 and 0."]}], "states_in_hse06": [{"charge": "+2", "unpaired_electrons": 0, "lowest_of_the_charges_tried_at_fermi_levels": "throughout the gap", "formation_energy_in_r2scan_ev": -2.04, "correction_included_in_hse06_ev": 0.82, "bonds_of_the_added_Zn": "O at 1.95, O at 1.95, O at 2.06, O at 2.06, Zn at 2.53 Å", "unpaired_electrons_tried_in_either_method": [0], "starts": {"HSE06": 1, "r²SCAN": 6}, "largest_force_ev_per_angstrom": 0.012, "relaxed_positions_of_atoms_that_moved_over_0.15_angstrom": {"Ga1": [4.32, 10.53, 8.87], "Ga2": [4.7, 2.83, 1.23], "Ga3": [8.23, 0.44, 5.15], "Ga4": [5.5, 9.4, 6.19], "Ga5": [0.29, 10.07, 9.89], "Ga13": [6.17, 7.78, 3.83], "In20": [1.77, 8.06, 7.05], "In21": [1.99, 0.86, 7.68], "In22": [2.31, 1.81, 3.19], "O31": [9.78, 8.89, 9.48], "O44": [8.45, 0.2, 7.57], "O45": [0.24, 1.78, 7.52], "O49": [4.83, 9.29, 4.37], "O51": [3.75, 11.18, 7.19], "O58": [6.43, 0.35, 5.78], "O60": [2.97, 0.86, 9.61], "O63": [4.31, 3.78, 10.36], "O67": [6.86, 8.14, 5.58], "O69": [5.9, 9.4, 8.05], "O72": [4.27, 1.17, 3.92], "O73": [1.73, 9.42, 5.39], "O80": [1.18, 9.77, 8.28], "O82": [5.6, 1.13, 9.12], "O85": [1.93, 7.59, 3.1], "O88": [3.99, 8.27, 6.87], "Zn91": [0.05, 3.74, 7.79], "Zn98": [6.82, 1.17, 7.65], "Zn102": [4.16, 2.47, 9.03], "Zn103": [2.99, 8.91, 3.88], "Zn106": [2.99, 10.91, 5.42]}}, {"charge": "+1", "unpaired_electrons": 1, "carriers": "some spread over the cell", "bonds_of_the_added_Zn": "O at 1.95, O at 1.96, O at 2.06, O at 2.07, Zn at 2.52 Å", "atoms_with_most_spin": [{"atom": "In22", "spin": 0.03, "from_the_added_atom_angstrom": 2.8, "bonds": "O at 2.10, O at 2.11, O at 2.19, O at 2.19, O at 2.21, O at 2.35 Å"}], "other_minima": [{"uncorrected_energy_over_this_in_hse06_ev": 0.09, "unpaired_electrons": 1}], "unpaired_electrons_tried_in_either_method": [1], "starts": {"HSE06": 3, "r²SCAN": 11}, "largest_force_ev_per_angstrom": 0.034, "relaxed_positions_of_atoms_that_moved_over_0.15_angstrom": {"Ga1": [4.32, 10.53, 8.86], "Ga2": [4.7, 2.83, 1.24], "Ga3": [8.23, 0.44, 5.12], "Ga4": [5.49, 9.41, 6.19], "Ga5": [0.31, 10.09, 9.86], "Ga13": [6.16, 7.78, 3.83], "In20": [1.76, 8.07, 7.05], "In21": [2.01, 0.9, 7.66], "In22": [2.31, 1.81, 3.18], "O31": [9.79, 8.89, 9.47], "O37": [9.14, 3.36, 8.1], "O43": [6.77, 3.44, 4.04], "O44": [8.46, 0.2, 7.59], "O45": [0.23, 1.79, 7.53], "O47": [1.77, 6.01, 0.85], "O49": [4.82, 9.29, 4.37], "O51": [3.78, 11.17, 7.17], "O58": [6.44, 0.34, 5.76], "O60": [2.99, 0.85, 9.6], "O63": [4.31, 3.78, 10.37], "O67": [6.86, 8.14, 5.58], "O69": [5.91, 9.39, 8.05], "O72": [4.27, 1.17, 3.9], "O73": [1.72, 9.41, 5.38], "O76": [7.68, 0.58, 3.34], "O80": [1.2, 9.8, 8.26], "O82": [5.62, 1.12, 9.12], "O85": [1.91, 7.58, 3.1], "O88": [3.99, 8.27, 6.87], "Zn91": [0.05, 3.75, 7.79], "Zn98": [6.83, 1.17, 7.64], "Zn102": [4.17, 2.47, 9.04], "Zn103": [2.98, 8.91, 3.87], "Zn106": [2.98, 10.9, 5.41]}}, {"charge": "0", "unpaired_electrons": 0, "carriers": "some spread over the cell", "bonds_of_the_added_Zn": "O at 1.95, O at 1.96, O at 2.06, O at 2.07, Zn at 2.52 Å", "unpaired_electrons_tried_in_either_method": [0, 2], "starts": {"HSE06": 2, "r²SCAN": 19}, "largest_force_ev_per_angstrom": 0.034, "relaxed_positions_of_atoms_that_moved_over_0.15_angstrom": {"Ga1": [4.33, 10.53, 8.86], "Ga2": [4.7, 2.84, 1.24], "Ga3": [8.23, 0.43, 5.09], "Ga4": [5.49, 9.41, 6.19], "Ga5": [0.31, 10.09, 9.86], "Ga13": [6.16, 7.78, 3.83], "In16": [-0.12, 1.86, 5.39], "In20": [1.76, 8.07, 7.05], "In21": [2.01, 0.9, 7.65], "In22": [2.32, 1.8, 3.18], "In28": [7.85, 9.42, 8.97], "O31": [9.8, 8.88, 9.47], "O37": [9.15, 3.37, 8.1], "O43": [6.77, 3.44, 4.04], "O44": [8.46, 0.2, 7.61], "O45": [0.23, 1.8, 7.53], "O49": [4.82, 9.29, 4.37], "O51": [3.8, 11.17, 7.17], "O58": [6.46, 0.34, 5.75], "O60": [3.0, 0.84, 9.59], "O63": [4.33, 3.78, 10.36], "O67": [6.86, 8.15, 5.57], "O69": [5.92, 9.4, 8.04], "O72": [4.28, 1.17, 3.9], "O73": [1.71, 9.42, 5.37], "O76": [7.7, 0.57, 3.31], "O80": [1.19, 9.8, 8.25], "O82": [5.62, 1.13, 9.12], "O85": [1.91, 7.58, 3.11], "O88": [4.0, 8.27, 6.87], "Zn91": [0.06, 3.76, 7.79], "Zn98": [6.83, 1.16, 7.64], "Zn102": [4.16, 2.47, 9.04], "Zn103": [2.97, 8.92, 3.86], "Zn106": [2.99, 10.9, 5.41]}}]}